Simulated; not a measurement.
{"formula": "PtS2", "space_group": "Pnma", "property": "effective masses", "method": {"name": "r²SCAN without spin–orbit coupling or phonons, as the bare bands' conductivity masses, averaged over each edge's carriers at 300 K", "program": "The DFT code and BoltzTraP2 26.3.1"}, "notes": ["A carrier's mass is the harmonic mean over directions.", "The distance to the next band is the least at one k-point, among the states within 0.1 eV of the edge.", "Spin–orbit coupling on its heavy atoms can change the masses markedly.", "Coordinates of k are in the reciprocal axes of the conventional cell."], "caution": "Some of these results are doubtful; see the notes after them.", "values": {"electron_mass_mₑ": 0.89, "electron_masses_by_direction_mₑ": {"along b": 0.62, "along c": 0.83, "along a": 1.9}, "electron_density_of_states_mass_mₑ": 1.9, "effective_density_of_conduction_states_at_300_K_per_cm3": 6.5e+19, "conduction_bottom_at": "near k = (0, 0.29, 0)", "distance_to_the_next_conduction_band_eV": 0.25, "hole_mass_mₑ": 1.2, "hole_masses_by_direction_mₑ": {"along a": 0.76, "along c": 1.5, "along b": 2.3}, "hole_density_of_states_mass_mₑ": 3.5, "effective_density_of_valence_states_at_300_K_per_cm3": 1.7e+20, "valence_top_at": "near k = (0.28, 0, 0.26)", "distance_to_the_next_valence_band_eV": 0.02}, "structure": {"cell": {"a": 10.856, "b": 3.563, "c": 5.787}, "sites": [["Pt", "4c", 0.1366, 0.25, 0.0775], ["S", "4c", 0.235, 0.25, 0.4511], ["S", "4c", 0.4889, 0.25, 0.7278]], "relaxed_in": "r²SCAN", "starting_structure": "a calculated one from the Open Quantum Materials Database"}, "ground_state": {"method": "r²SCAN", "program": "dft", "energy_above_hull_meV_per_atom": 86, "magnetic_order": "none"}, "notes_on_the_results": {"notes": ["The gap of these bands, 0.57 eV, is well under HSE06's with spin–orbit coupling, 1.14, so their edges may be other states than the real ones, or have other shapes.", "The remaining notes are on the crystal's structure and ground state.", "The crystal lies 86 meV per atom above another structure of this formula, a measured one (COD 1541044) in space group P-3m1.", "At its size, the gap in r²SCAN is typically 20 to 40% too narrow, by our tests, and can be under half the real one."], "on_the_method": {"known_error": "These bands' gap is far from HSE06's, which our tests don't cover, and a light band's mass can then be off by a factor of two or more."}}, "run_times": {"this_property": ["r²SCAN single point with band energies, 2 runs (12 atoms, 96 k-points): 10 s (bands at 1 k-point) and 21 s (bands at 54 k-points) on 4 vCPUs (Intel Xeon).", "r²SCAN single point with band energies, 5 runs (12 atoms, 96 k-points): from 8 s (bands at 247 k-points) to 13 s (bands at 320 k-points) on 16 vCPUs, summing to 53 s.", "BoltzTraP2, band interpolation and Boltzmann transport (12 atoms, 7 bands, 790 irreducible k-points): 25 s on 4 vCPUs (AMD EPYC).", "Together these used 18 vCPU-minutes."]}}